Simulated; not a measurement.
{"material": "Al0.75Sc0.25N with Y on 8.33% of the cation sites, as a (0001) film at -2% biaxial strain", "series": ["Wurtzites with 4 Y on cation sites, in a cell of 48 formula units, as a film at -2% strain: the host changes", "Al0.75Sc0.25N with 4 X on cation sites, in a cell of 48 formula units, as a film at -2% strain: the element X changes", "Al0.75Sc0.25N with 4 Y on cation sites, in a cell of 48 formula units, as a film: the strain changes", "Al0.75Sc0.25N with n Y on cation sites, in a cell of 48 formula units, as a film at -2% strain: the number n changes"], "method": "Plane-wave PAW DFT in our DFT code, with static nuclei, in a neutral periodic cell of 48 formula units, Al32Sc12Y4N48. Structures were searched with the learned potential PET-MAD, which also proposed the steps, and relaxed on r²SCAN+rVV10's forces at the k-point (¼, ¼, ¼). Values in r²SCAN, PBEsol and LDA are each relaxed again in that functional, on its own lattice, and HSE06's are single points on the r²SCAN+rVV10 structures. Energies, gaps and charges are taken on four k-points that include Γ, after a search for lower electronic states, which also tries spin in the main method, and in the others if the gap is narrow. A gap is between the last filled and the first empty level there, a defect's included. The smooth cutoff is centred at 570 eV, or 510 eV in HSE06. The film is a bulk cell with no surfaces, whose plane is held at this strain from the same composition's stress-free wurtzite phase (positive is tensile). Its height is free. The cations are in one fixed quasi-random arrangement. Coordinations are Hoppe's effective ones, with their weighted bond lengths. The dopants' and vacancies' sites aren't searched again in the reversed state, so it can differ in energy. Uniform reversal is a climbing elastic band on which the columns of atoms along c are held in step. The atoms are otherwise free. A barrier is its top over the starting state. That top wasn't tested for a second unstable direction, so a lower way may lie beside it. The polarisation is half the charge that a reversal moves along c, by Berry phases. Those phases, and the images' and the reversed state's energies, are at (¼, ¼, ¼). The steepest slope is the field along c at which the band's own path would run downhill throughout. Nothing is relaxed in a field, so it only estimates the intrinsic coercive field. Real films switch by nuclei and moving walls, at lower fields. The free path holds no atoms, and its barrier depends on the cell's size. It was searched with PET-MAD, on which its way between the saddles rests. The other methods have only the saddle that is highest in the main one.", "known_errors": ["The checks against measurements give mean differences, for r²SCAN+rVV10 unless another method is named. Our marks were set beforehand. A value's is in brackets, and changes between compositions or stresses have to be within 50% of their size, with 80% going the right way.", "The polarisation, against the remanent one of AlScN, AlBN, AlYN, AlGdN, GaScN and ZnMgO films: 7% off on 15 values (mark 10%); the changes are 37% off; 6 of 6 go the right way. This met our marks.", "The steepest slope of a uniform reversal's energy against its polarisation, in stress-free cells, against alloy films' coercive fields: 4.0 times as large on 9 values (mark 50%). This missed our marks. In clamped AlScN it's 6 times. Films switch by nuclei and moving walls.", "That slope's relative changes, against those of coercive fields: the changes are 39% off; 12 of 14 go the right way. This met our marks.", "Barriers have no measured values. Other dopants weren't checked, nor the effects of vacancies.", "VASP's r²SCAN+rVV10 differs by 1% on 6 barriers (of 228 meV per formula unit on average).", "In undoped crystals, on 24 barriers (of 409 meV per formula unit on average), the differences from the RPA are 3% for r²SCAN+rVV10, 4% for r²SCAN, 8% for PBEsol, 4% for LDA and 2% for HSE06.", "The free path is searched twice, the second time harder, and the lower sound one is kept. ", "Our DFT code warns that the Berry phases' mesh is coarse, but 2×2×4 k-points changed 7 polarisations by 0.2% at most.", "Another quasi-random arrangement of the dopants changed 12 uniform barriers by 4% on average, and 19 meV per formula unit at most."], "starting_state": {"r²SCAN+rVV10": {"a_A": 3.218, "c_A": 5.142, "c_over_a": 1.598, "mean_u": 0.3854, "least_and_most_buckling_of_a_column_A": [0.36, 0.71], "volume_per_cation_site_A3": 23.06, "by_element": {"Al": {"coordination": 4.0, "bond_A": 1.895, "bader_charge_e": 2.49}, "Y": {"coordination": 4.0, "bond_A": 2.186, "bader_charge_e": 1.95}, "Sc": {"coordination": 3.9, "bond_A": 2.068, "bader_charge_e": 1.87}, "N": {"coordination": 3.7, "bond_A": 1.936, "bader_charge_e": -2.29}}, "mean_stress_in_the_plane_GPa": -6.4}, "gap_eV": {"r²SCAN+rVV10": 3.72, "HSE06": 4.63}}, "uniform_reversal": {"by the layered hexagonal structure": {"motion": "Each buckled layer flattens, and buckles the other way.", "barrier_meV_per_formula_unit": {"r²SCAN+rVV10": 419.7, "r²SCAN": 425.6, "PBEsol": 371.2, "LDA": 374.8, "HSE06": 412.7}, "polarisation_uC_per_cm2": {"r²SCAN+rVV10": 121.1, "r²SCAN": 121.2, "PBEsol": 120.0, "LDA": 121.3}, "steepest_slope_as_a_field_there_and_back_MV_per_cm": {"r²SCAN+rVV10": [34.1, 32.7], "r²SCAN": [34.4, 33.0], "PBEsol": [30.7, 29.6], "LDA": [31.6, 30.4]}, "reversed_state's_energy_meV_per_formula_unit": {"r²SCAN+rVV10": 15.0, "r²SCAN": 14.4, "PBEsol": 12.7, "LDA": 13.8}, "r²SCAN+rVV10": {"anions'_mean_travel_against_the_cations_A": 1.186, "effective_charge_of_an_anion_over_that_travel_e": -2.94, "images": {"charge_switched_uC_per_cm2": [0.0, 4.6, 14.1, 31.3, 57.0, 87.6, 121.1, 153.9, 184.9, 210.8, 228.2, 237.6, 242.2], "energy_meV_per_formula_unit": [0.0, 11.5, 52.8, 133.4, 255.3, 371.2, 419.3, 373.3, 259.2, 140.7, 63.3, 25.1, 15.0], "largest_force_left_eV_per_A": 0.03}}, "top": {"r²SCAN+rVV10": {"a_A": 3.218, "c_A": 4.692, "c_over_a": 1.458, "mean_u": 0.5007, "least_and_most_buckling_of_a_column_A": [-0.02, 0.01], "volume_per_cation_site_A3": 21.04, "by_element": {"Al": {"coordination": 3.2, "bond_A": 1.809, "bader_charge_e": 2.51}, "Y": {"coordination": 4.2, "bond_A": 2.133, "bader_charge_e": 1.92}, "Sc": {"coordination": 3.9, "bond_A": 2.009, "bader_charge_e": 1.85}, "N": {"coordination": 3.1, "bond_A": 1.854, "bader_charge_e": -2.29}}, "mean_stress_in_the_plane_GPa": -36.8}, "gap_eV": {"r²SCAN+rVV10": 1.96, "HSE06": 2.67}}}}, "lowest_free_path_found": {"search": "PET-MAD relaxed 10 paths, towards 1 reversed state. The one that was kept, by its r²SCAN+rVV10 top, began as the route by the layered hexagonal structure, taken by single columns. It has 21 high summits in PET-MAD, of which r²SCAN+rVV10 refined 2.", "barrier_meV_per_formula_unit": {"r²SCAN+rVV10": 69.0, "r²SCAN": 65.1, "PBEsol": 67.9, "LDA": 71.3, "HSE06": 64.9}, "r²SCAN+rVV10": {"barrier_eV_per_cell": 3.31, "barrier_over_the_lowest_uniform_one": 0.16, "columns_at_the_top": {"under a fifth of the way": 6, "on their way": 1, "over four fifths of the way": 17}}, "top": {"r²SCAN+rVV10": {"a_A": 3.218, "c_A": 5.257, "c_over_a": 1.634, "mean_u": 0.557, "least_and_most_buckling_of_a_column_A": [-0.75, 0.78], "volume_per_cation_site_A3": 23.57, "by_element": {"Al": {"coordination": 3.9, "bond_A": 1.889, "bader_charge_e": 2.49}, "Y": {"coordination": 4.0, "bond_A": 2.195, "bader_charge_e": 1.96}, "Sc": {"coordination": 4.0, "bond_A": 2.076, "bader_charge_e": 1.88}, "N": {"coordination": 3.6, "bond_A": 1.932, "bader_charge_e": -2.29}}, "mean_stress_in_the_plane_GPa": -5.3}, "gap_eV": {"r²SCAN+rVV10": 3.45, "HSE06": 4.21}}}, "changes": {"from": "Al0.75Sc0.25N with Y on 8.33% of the cation sites, as a (0001) film at 0% biaxial strain", "the barrier to uniform reversal by the layered hexagonal structure, in meV per formula unit": {"r²SCAN+rVV10": 144.6, "r²SCAN": 141.9, "PBEsol": 140.9, "LDA": 146.0, "HSE06": 142.0, "methods_agree_on_the_sign": "yes"}, "the barrier on the lowest free path found, in meV per formula unit": {"r²SCAN+rVV10": 3.6, "r²SCAN": 2.7, "PBEsol": 5.9, "LDA": 6.5, "HSE06": 3.3, "methods_agree_on_the_sign": "yes"}, "the polarisation that reverses by the layered hexagonal structure, in μC/cm²": {"r²SCAN+rVV10": 12.3, "r²SCAN": 11.9, "PBEsol": 13.0, "LDA": 13.6, "methods_agree_on_the_sign": "yes"}}, "r²SCAN+rVV10_structure_at_the_top_by_the_layered_hexagonal_structure": {"cell_A": [[9.654, 0.0, 0.0], [0.0, 11.148, 0.0], [0.0, 0.0, 9.384]], "fractional_positions": {"Al": "0.0011 0.0048 0.9781; 0.1632 0.2516 0.9840; 0.0085 0.1607 0.2413; 0.1729 0.4058 0.2281; 0.9986 0.9966 0.4641; 0.1677 0.2470 0.4635; 0.0018 0.1477 0.7013; 0.0004 0.4918 0.9840; 0.1662 0.9237 0.2232; 0.9951 0.4969 0.4625; 0.1581 0.7498 0.4735; 0.9852 0.6759 0.7134; 0.1597 0.9165 0.7177; 0.3400 0.1739 0.2221; 0.5030 0.4114 0.2249; 0.5125 0.2492 0.4741; 0.3311 0.4990 0.9701; 0.4911 0.7563 0.9667; 0.4952 0.9282 0.2216; 0.4979 0.7567 0.4757; 0.4998 0.9206 0.7208; 0.8499 0.2347 0.9781; 0.6684 0.1612 0.2226; 0.6658 0.0008 0.4689; 0.8356 0.2374 0.4638; 0.6758 0.1514 0.7228; 0.8329 0.7599 0.9690; 0.8322 0.9323 0.2385; 0.6723 0.5044 0.4669; 0.8287 0.7576 0.4740; 0.6682 0.6844 0.7084; 0.8333 0.9215 0.7030", "Y": "0.1577 0.4120 0.7234; 0.9901 0.6676 0.2258; 0.8282 0.4019 0.7178; 0.6785 0.5183 0.9745", "Sc": "0.1524 0.7474 0.9628; 0.3222 0.0067 0.9731; 0.5134 0.2515 0.9717; 0.3303 0.0012 0.4679; 0.3394 0.1657 0.7200; 0.5089 0.4199 0.7156; 0.3322 0.6655 0.2201; 0.3354 0.4968 0.4670; 0.3316 0.6780 0.7160; 0.6730 0.9866 0.9742; 0.8322 0.3990 0.2261; 0.6566 0.6816 0.2342", "N": "0.0019 0.9999 0.2316; 0.1712 0.2441 0.2278; 0.0078 0.1604 0.4613; 0.1528 0.4085 0.4699; 0.9988 0.9912 0.7104; 0.1543 0.2267 0.7195; 0.0109 0.1626 0.9815; 0.1677 0.4176 0.9805; 0.0115 0.4798 0.2294; 0.1703 0.7658 0.2110; 0.9942 0.6649 0.4705; 0.1538 0.9094 0.4668; 0.9885 0.5209 0.7172; 0.1452 0.7565 0.7276; 0.9694 0.6516 0.9692; 0.1525 0.9195 0.9739; 0.3301 0.0106 0.2251; 0.5081 0.2486 0.2183; 0.3410 0.1834 0.4741; 0.5198 0.4106 0.4749; 0.3287 0.9865 0.7182; 0.5274 0.2430 0.7278; 0.3275 0.1829 0.9698; 0.4908 0.4248 0.9672; 0.3364 0.4824 0.2340; 0.4873 0.7714 0.2324; 0.3282 0.6802 0.4718; 0.5092 0.9179 0.4712; 0.3387 0.5065 0.7065; 0.5094 0.7628 0.7095; 0.3396 0.6609 0.9692; 0.4876 0.9133 0.9710; 0.6625 0.0004 0.2194; 0.8380 0.2244 0.2421; 0.6671 0.1611 0.4641; 0.8312 0.4096 0.4661; 0.6659 0.9926 0.7243; 0.8396 0.2142 0.7004; 0.6898 0.1619 0.9808; 0.8533 0.3939 0.9792; 0.6592 0.5001 0.2235; 0.8205 0.7767 0.2444; 0.6626 0.6698 0.4686; 0.8304 0.9247 0.4729; 0.6669 0.5273 0.7194; 0.8298 0.7613 0.6976; 0.6631 0.7064 0.9722; 0.8554 0.9140 0.9692"}}, "run_times": ["one route's r²SCAN+rVV10 relaxations and elastic bands in our DFT code, with starts and steps from PET-MAD (96 atoms): 789 s on 8 vCPUs (AMD EPYC).", "a search for paths with PET-MAD, and its r²SCAN+rVV10 saddles in our DFT code, 2 runs (96 atoms): 3,228 to 5,098 s each on 16 vCPUs (Intel Xeon).", "r²SCAN+rVV10 single points in our DFT code, with a search for lower electronic states and Bader charges (96 atoms): 547 s on 8 vCPUs (AMD EPYC).", "the phases, bands and saddle relaxed again in r²SCAN, in our DFT code, with steps from PET-MAD (96 atoms): 868 s on 8 vCPUs (Intel Xeon).", "r²SCAN single points in our DFT code, with a search for lower electronic states (96 atoms): 369 s on 8 vCPUs (Intel Xeon).", "the phases, bands and saddle relaxed again in PBEsol, in our DFT code, with steps from PET-MAD (96 atoms): 1,197 s on 8 vCPUs (Intel Xeon).", "PBEsol single points in our DFT code, with a search for lower electronic states (96 atoms): 84 s on 8 vCPUs (Intel Xeon).", "the phases, bands and saddle relaxed again in LDA, in our DFT code, with steps from PET-MAD (96 atoms): 728 s on 8 vCPUs (Intel Xeon).", "LDA single points in our DFT code, with a search for lower electronic states (96 atoms): 66 s on 8 vCPUs (AMD EPYC).", "HSE06 single points in our DFT code, with a search for lower electronic states (96 atoms): 26 s on one H100.", "r²SCAN+rVV10 single points in our DFT code, with a search for lower electronic states and Berry phases (96 atoms): 626 s on 8 vCPUs (Intel Xeon).", "r²SCAN single points in our DFT code, with a search for lower electronic states and Berry phases (96 atoms): 517 s on 8 vCPUs (Intel Xeon).", "PBEsol single points in our DFT code, with a search for lower electronic states and Berry phases (96 atoms): 116 s on 8 vCPUs (AMD EPYC).", "LDA single points in our DFT code, with a search for lower electronic states and Berry phases (96 atoms): 180 s on 8 vCPUs (Intel Xeon)."]}